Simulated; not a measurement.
{"series": "Core levels after adsorption of the compounds MCl5 on hydroxylated monoclinic HfO₂(-111), with 2.3 terminal OH and 2.3 bridging OH per nm²", "what_changes": "the central atom M", "about": "These values are gathered from the members' own records, and the series may have further members that aren't given here. A pair of members is compared in the methods that have both. The methods disagree on it if two put it in opposite orders, each by more than any stated margin, and it's otherwise too close to tell if one is within that margin. Signs are counted likewise. A percentage is null where the mean size is within the margin. Agreement between methods doesn't show that they're right.", "quantities": [{"quantity": "shift of the named atom's line from the free molecule's, in eV", "methods_and_checks": ["Plane-wave PAW DFT in VASP 6.6.1, as the difference of total energies with and without a core hole, corrected on a surface for the hole's periodic images. Each functional takes the same structure, which r²SCAN+rVV10 in our DFT code relaxed, mostly from a learned potential's proposal. Each element's binding energies are tied to one measured line, so the functionals' agreement on their size shows little, and it's their changes between members that test them. The runs have a frozen core, and on our test molecules r²SCAN's 2p shifts of Al, Si, P and S were on average 6 to 7% larger than all-electron PySCF's, by up to 0.6 eV, and some metals' were off by as large a share or more. A small shift whose initial- and final-state parts nearly cancel can be off by a larger one. A member with unlike atoms of an element gives the sort that its note names. Unless the quantity names an element, that atom can be of another element from one member to the next, as the one that binds comes first. Outside metals each face has its own zero, its vacuum level, so a change of binding energy between faces includes that of their potentials, and spectra wouldn't show it as it stands. Members can differ in their site and coverage, and their own records have the known errors."], "members": [{"member": "NbCl5", "note": "3d5/2 of Nb in NbCl5, bonded to 5 Cl, and to O of the surface; counted from free NbCl5's Nb bonded to 5 Cl; its own record has a doubt; its sort is unchecked against measurements. Its energy was slow to settle, probably as electrons drifted into a level that the hole pulls down, so every functional's value may include some or all of that transfer.", "r²SCAN": -1.97, "HSE06": -1.81, "PBEsol": -2.02}, {"member": "TaCl5", "note": "4f7/2 of Ta in TaCl5, bonded to 5 Cl, and to O of the surface; counted from free TaCl5's Ta bonded to 5 Cl; its own record has a doubt; its sort is unchecked against measurements. Its energy was slow to settle, probably as electrons drifted into a level that the hole pulls down, so every functional's value may include some or all of that transfer.", "r²SCAN": -1.9, "HSE06": -1.8, "PBEsol": -1.96}], "agreement": {"margin": 0.1, "all methods": {"on_each_member's_sign": {"agree": 2, "disagree": 0}, "on_each_pair's_order": {"agree": 0, "disagree": 0, "too_close_to_tell": 1}}, "HSE06 against r²SCAN": {"on_each_member's_sign": {"agree": 2, "disagree": 0}, "on_each_pair's_order": {"agree": 0, "disagree": 0, "too_close_to_tell": 1}, "mean_difference": 0.13, "mean_absolute_difference_as_percent_of_the_mean_size": 6.7, "mean_absolute_difference_in_changes_between_members_as_percent_of_their_mean_size": null}, "PBEsol against r²SCAN": {"on_each_member's_sign": {"agree": 2, "disagree": 0}, "on_each_pair's_order": {"agree": 0, "disagree": 0, "too_close_to_tell": 1}, "mean_difference": -0.055, "mean_absolute_difference_as_percent_of_the_mean_size": 2.8, "mean_absolute_difference_in_changes_between_members_as_percent_of_their_mean_size": null}}}, {"quantity": "Cl 2p3/2 binding energy from the clean face's vacuum level, in eV", "methods_and_checks": ["Plane-wave PAW DFT in VASP 6.6.1, as the difference of total energies with and without a core hole, corrected on a surface for the hole's periodic images. Each functional takes the same structure, which r²SCAN+rVV10 in our DFT code relaxed, mostly from a learned potential's proposal. Each element's binding energies are tied to one measured line, so the functionals' agreement on their size shows little, and it's their changes between members that test them. The runs have a frozen core, and on our test molecules r²SCAN's 2p shifts of Al, Si, P and S were on average 6 to 7% larger than all-electron PySCF's, by up to 0.6 eV, and some metals' were off by as large a share or more. A small shift whose initial- and final-state parts nearly cancel can be off by a larger one. A member with unlike atoms of an element gives the sort that its note names. Unless the quantity names an element, that atom can be of another element from one member to the next, as the one that binds comes first. Outside metals each face has its own zero, its vacuum level, so a change of binding energy between faces includes that of their potentials, and spectra wouldn't show it as it stands. Members can differ in their site and coverage, and their own records have the known errors."], "members": [{"member": "NbCl5", "note": "2p3/2 of Cl in NbCl5, bonded to Nb, and to Hf of the surface; the mean of 1 at 203.68 and 1 at 204.07 in r²SCAN; its sort is unchecked against measurements", "r²SCAN": 203.87, "HSE06": 203.92, "PBEsol": 203.86}, {"member": "TaCl5", "note": "2p3/2 of Cl in TaCl5, bonded to Ta, and to Hf of the surface; the mean of 1 at 203.80 and 1 at 204.23 in r²SCAN; its sort is unchecked against measurements", "r²SCAN": 204.01, "HSE06": 204.05, "PBEsol": 203.99}], "agreement": {"margin": 0.1, "all methods": {"on_each_member's_sign": {"agree": 2, "disagree": 0}, "on_each_pair's_order": {"agree": 1, "disagree": 0}}, "HSE06 against r²SCAN": {"on_each_member's_sign": {"agree": 2, "disagree": 0}, "on_each_pair's_order": {"agree": 1, "disagree": 0}, "mean_difference": 0.045, "mean_absolute_difference_as_percent_of_the_mean_size": 0.0, "mean_absolute_difference_in_changes_between_members_as_percent_of_their_mean_size": 7.1}, "PBEsol against r²SCAN": {"on_each_member's_sign": {"agree": 2, "disagree": 0}, "on_each_pair's_order": {"agree": 1, "disagree": 0}, "mean_difference": -0.015, "mean_absolute_difference_as_percent_of_the_mean_size": 0.0, "mean_absolute_difference_in_changes_between_members_as_percent_of_their_mean_size": 7.1}}}, {"quantity": "shift from the substrate's own line, of a surface atom that the species has changed, in eV", "methods_and_checks": ["Plane-wave PAW DFT in VASP 6.6.1, as the difference of total energies with and without a core hole, corrected on a surface for the hole's periodic images. Each functional takes the same structure, which r²SCAN+rVV10 in our DFT code relaxed, mostly from a learned potential's proposal. Each element's binding energies are tied to one measured line, so the functionals' agreement on their size shows little, and it's their changes between members that test them. The runs have a frozen core, and on our test molecules r²SCAN's 2p shifts of Al, Si, P and S were on average 6 to 7% larger than all-electron PySCF's, by up to 0.6 eV, and some metals' were off by as large a share or more. A small shift whose initial- and final-state parts nearly cancel can be off by a larger one. A member with unlike atoms of an element gives the sort that its note names. Unless the quantity names an element, that atom can be of another element from one member to the next, as the one that binds comes first. Outside metals each face has its own zero, its vacuum level, so a change of binding energy between faces includes that of their potentials, and spectra wouldn't show it as it stands. Members can differ in their site and coverage, and their own records have the known errors."], "members": [{"member": "NbCl5", "note": "4f7/2 of surface Hf bonded to 6 O, and to Cl of the species; its sort is unchecked against measurements", "r²SCAN": 0.19, "HSE06": 0.22, "PBEsol": 0.16}, {"member": "TaCl5", "note": "4f7/2 of surface Hf bonded to 6 O, and to Cl of the species; its sort is unchecked against measurements", "r²SCAN": 0.21, "HSE06": 0.23, "PBEsol": 0.17}], "agreement": {"margin": 0.1, "all methods": {"on_each_member's_sign": {"agree": 2, "disagree": 0}, "on_each_pair's_order": {"agree": 0, "disagree": 0, "too_close_to_tell": 1}}, "HSE06 against r²SCAN": {"on_each_member's_sign": {"agree": 2, "disagree": 0}, "on_each_pair's_order": {"agree": 0, "disagree": 0, "too_close_to_tell": 1}, "mean_difference": 0.025, "mean_absolute_difference_as_percent_of_the_mean_size": 12.5, "mean_absolute_difference_in_changes_between_members_as_percent_of_their_mean_size": null}, "PBEsol against r²SCAN": {"on_each_member's_sign": {"agree": 2, "disagree": 0}, "on_each_pair's_order": {"agree": 0, "disagree": 0, "too_close_to_tell": 1}, "mean_difference": -0.035, "mean_absolute_difference_as_percent_of_the_mean_size": 17.5, "mean_absolute_difference_in_changes_between_members_as_percent_of_their_mean_size": null}}}]}